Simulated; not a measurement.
{"material": "rock-salt MgO with 2 B for Mg and 2 N for O in 16 formula units, in the lowest arrangement found, stress-free", "wanted": "its permittivity, soft modes and gap, as a capacitor's dielectric", "series": ["rock-salt MgO with 2 M for Mg and 2 N for O in 16 formula units, in the lowest arrangement found, stress-free: M changes", "rock-salt MgO with 2 B for Mg in 16 formula units, made neutral, in the lowest arrangement found, stress-free: what makes it neutral changes", "rock-salt MgO with n times 1 B for Mg and 1 N for O, in the lowest arrangement found, stress-free: the share changes"], "method": "Plane-wave PAW DFT in VASP 6.6.1 (a patched build, r10), at 0 K and without spin, in a neutral periodic cell, Mg₁₄B₂O₁₄N₂. It has a cutoff of 600 eV, mostly the GW potentials, a correction for Pulay stress, and 16 k-points, moved a quarter of a step off Γ. The learned potential PET-MAD relaxed all 42 distinct arrangements of the added and missing atoms. It then searched for distortions from 216 shaken starts, and PBEsol relaxed its lowest 6 minima and went on from the lowest. The arrangements had two searches, of which the second and longer favoured symmetric ones, and replaced the first only if PBEsol put it 3 meV per formula unit lower. Each functional relaxed the atoms and the lattice itself, and went on downhill wherever a vibration at Γ was unstable, alone or with a strain, whose stiffness was taken from the learned potential. So only distortions with this cell's period were tried. PBEsol then relaxed the cell again from the lowest minimum of at least eight more searches, each four times as long as the first and from another seed. None ended in another form of this phase that was clearly lower. Lower forms may remain. Force constants are by central differences: along all 93 directions in PBEsol, and along the soft and polar ones (6 in r²SCAN+rVV10 and 9 in the LDA) in the others, with PBEsol's between the rest. Optical permittivities and Born charges are by perturbation theory, which VASP doesn't have for meta-GGAs. So each permittivity that is labelled r²SCAN+rVV10 has that functional's structure and forces, but PBEsol's optical part and Born charges on that structure. For fields of 1 MV/cm, the atoms are relaxed at fixed strain under the field's forces on their zero-field Born charges, with the symmetry that the field leaves. Gaps are on a finer mesh through Γ. A hybrid's is for the r²SCAN+rVV10 structure, as PBEsol's gap there plus the hybrid's change from it on a coarse mesh. The dielectric-dependent hybrid is PBE0 with its share of exact exchange set to 1 over PBEsol's mean optical permittivity there.", "definitions": "Permittivities are relative and at fixed strain, for one domain with classical ions at 0 K, and have no part from moving walls, hopping defects or carriers. a, b and c are the conventional axes of the ideal rock-salt structure, as this cell deforms them. Where it shears them, values along a, b and c are along the three perpendicular directions that lie nearest to them. A mean is a third of the trace. A numerical range is for every force constant being 0.1 eV/Å² stiffer or softer, and a permittivity is given as over a value where a direction that carries a dipole is too flat to resolve. The permittivity between two fields is the change in electric displacement over the change in field, each applied to the relaxed cell. An axis's soft mode is the lowest transverse vibration that gives at least a tenth of the ions' permittivity along it, or else the one that gives most. Where several give about a tenth, a slight change in the forces can change which that is. A negative frequency is an imaginary one. A polar distortion is one that allows a polarisation which the ions on their ideal sites wouldn't, and may be only a dopant's off-centring. Shifts are from the nearest ideal sites, less the anions' mean shift. Their polarisation has no part from the electrons, and includes that of the atoms that move around a dopant or vacancy, which isn't ferroelectricity. Space groups hold within 0.012 Å, and coordinations are Hoppe's effective ones. A cell's framework is the bonds of the cations on Mg's sites, up to 1.3 times each one's mean length. The cell counts as its phase while it keeps most of the ideal framework's bonds, gains few others, and keeps roughly its shape, so it may be tilted, distorted, or rebuilt around a dopant.", "known_errors": ["Against measurements, where the first method is judged by marks that were set beforehand. In these checks alone, a cell with any polar distortion counts as having a 1/ε of 0, since none of the measured crystals is ferroelectric.", "1/ε of rock-salt oxides at room temperature, in r²SCAN+rVV10, PBEsol and the LDA: 4 values are off by a mean 20%, 32% and 29%, or with signs −18%, −32% and −27% (mark 20%). That passes.", "1/ε between undoped oxides or their axes, in r²SCAN+rVV10, PBEsol and the LDA: 20 changes are off by 23%, 24% and 26% of their mean size (mark 50%); the sign is right in 20, 20 and 20 of 20 (mark 80%). That passes. Scored again afterwards, with each polar cell's own permittivity: 20 changes are off by 24%, 26% and 26% of their mean size; the sign is right in 20, 19 and 20 of 20.", "1/ε with doping or alloying, in rutile, perovskites and MgO, where Al in rutile has only a sign, in r²SCAN+rVV10, PBEsol and the LDA: 7 changes are off by 132%, 122% and 136% of their mean size (mark 50%); the sign is right in 8, 5 and 7 of 10 (mark 80%). That misses. Scored again afterwards, with each polar cell's own permittivity: 7 changes are off by 62%, 72% and 63% of their mean size; the sign is right in 8, 6 and 7 of 10.", "The permittivity in a field has no check against measurements for such oxides.", "Undoped oxides' soft modes at room temperature, in r²SCAN+rVV10, PBEsol and the LDA: 11 values are off by a mean 17%, 27% and 15%, or with signs −14%, −27% and −9% (mark 15%). That misses.", "Undoped oxides' lattice constants at room temperature, in r²SCAN+rVV10, PBEsol and the LDA: 12 values are off by a mean 0.2%, 0.3% and 1.2%, or with signs −0.2%, −0.3% and −1.2% (mark 0.5%). That passes.", "Undoped oxides' optical permittivity, which for the first method is PBEsol's on its structure, in r²SCAN+rVV10, PBEsol and the LDA: 7 values are off by a mean 15%, 16% and 15%, or with signs 15%, 16% and 15% (mark 10%). That misses.", "Undoped oxides' gaps, mostly optical ones, in HSE06, the dielectric-dependent hybrid, r²SCAN+rVV10, PBEsol and the LDA: 18 values are off by a mean 8%, 6%, 29%, 42% and 40%, or with signs −2.6%, 3.0%, −29%, −42% and −40% (mark 10%); 11 changes are off by 38%, 20%, 38%, 48% and 43% of their mean size (mark 50%); the sign is right in 10, 11, 10, 9 and 10 of 11 (mark 80%). That passes.", "Measured films of about Mg₁₃Be₃O₁₆ have a permittivity of 18 (Lee and others), nearly twice MgO's, which this method misses: r²SCAN+rVV10 gives about 9.6, against MgO's 9.5.", "A finer k-mesh moved a soft mode's force constant by up to 0.1 eV/Å² in rutile, anatase and SrTiO₃, which is about 3% of a permittivity of 100, and 30% of one of 1,000. Equivalent axes can differ by as much. Four cases were repeated whole on finer meshes, which moved their gaps by under 1%.", "In the first 63 repeats in Quantum ESPRESSO, with other potentials, PBEsol's 1/ε differed by a median 3%. Soft crystals differed more: KTaO₃'s permittivity was about 330 here and 2,500 there, and BaO's 109 and 75.", "A doped cell is one arrangement, and not an average over them. So the arrangement, and the cell's shape, can decide the sign of a change, and of a trend with the share.", "The learned potential slightly favours polar forms. Of the first 135 cells that were searched again from another seed, two ended lower, by 1 and 4 meV per formula unit. "], "doubts": ["Some of these results are doubtful; see the notes after them."], "static_permittivity_along_a_b_c": {"r²SCAN+rVV10": [9.91, 9.05, 10.4], "PBEsol": [10.6, 9.56, 11.1], "LDA": [9.88, 9.03, 10.3]}, "mean_static_permittivity": {"r²SCAN+rVV10": 9.8, "PBEsol": 10.4, "LDA": 9.73}, "optical_permittivity_along_a_b_c": {"PBEsol on the r²SCAN+rVV10 structure": [3.34, 3.24, 3.29], "PBEsol": [3.35, 3.26, 3.31], "LDA": [3.3, 3.2, 3.25]}, "along c (the most polarisable axis in PBEsol)": {"static_permittivity's_numerical_range": {"r²SCAN+rVV10": [10.3, 10.5], "PBEsol": [11.0, 11.2], "LDA": [10.2, 10.4]}, "permittivity_between_fields_of_±1_MV_per_cm": {"r²SCAN+rVV10": 10.4, "PBEsol": 11.1, "LDA": 10.3}, "polarisation_gained_in_each_field_uC_per_cm2": {"r²SCAN+rVV10": [0.83, 0.83], "PBEsol": [0.89, 0.89], "LDA": [0.82, 0.82]}, "energy_stored_in_each_field_J_per_cm3": {"r²SCAN+rVV10": [0.41, 0.42], "PBEsol": [0.45, 0.45], "LDA": [0.41, 0.41]}}, "soft_mode_along_a_b_c_per_cm": {"r²SCAN+rVV10": [418, 370, 187], "PBEsol": [399, 353, 176], "LDA": [418, 388, 189]}, "its_share_of_the_ions'_permittivity": {"r²SCAN+rVV10": [0.19, 0.11, 0.2], "PBEsol": [0.21, 0.1, 0.21], "LDA": [0.15, 0.18, 0.18]}, "the_cell's_lowest_and_highest_optical_vibration_per_cm": {"PBEsol": [176, 1235]}, "gap_eV": {"r²SCAN+rVV10": 4.69, "PBEsol": 3.81, "LDA": 4.08, "HSE06": 5.6, "dielectric-dependent hybrid": 6.87}, "dielectric-dependent_hybrid's_share_of_exact_exchange": 0.304, "space_group": {"r²SCAN+rVV10": "Cc, with a polar distortion", "PBEsol": "Cc, with a polar distortion", "LDA": "Cc, with a polar distortion"}, "a_b_c_A": {"r²SCAN+rVV10": [4.215, 4.193, 4.217], "PBEsol": [4.241, 4.213, 4.241], "LDA": [4.187, 4.168, 4.189]}, "angles_deg": {"r²SCAN+rVV10": [89.3, 90.0, 90.0], "PBEsol": [89.3, 90.0, 90.0], "LDA": [89.3, 90.0, 90.0]}, "volume_per_formula_unit_A3": {"r²SCAN+rVV10": 18.63, "PBEsol": 18.94, "LDA": 18.28}, "mean_polar_shift_of_Mg_along_a_b_c_A": {"r²SCAN+rVV10": [0.0, 0.059, 0.066], "PBEsol": [0.0, 0.061, 0.07], "LDA": [0.0, 0.06, 0.066]}, "polarisation_of_the_ions'_shifts_by_formal_charges_uC_per_cm2": {"r²SCAN+rVV10": 36.7, "PBEsol": 37.0, "LDA": 37.2}, "what_explains_them_in_r²SCAN+rVV10": {"by_element": {"Mg": {"mean_bond_A": 2.096, "shortest_bond_A": 1.947, "coordination": 5.7, "largest_shift_A": 0.24, "mean_PBEsol_born_charge_along_a_b_c_e": [1.97, 1.99, 1.97]}, "B": {"mean_bond_A": 1.433, "shortest_bond_A": 1.414, "coordination": 3.0, "largest_shift_A": 1.01, "mean_PBEsol_born_charge_along_a_b_c_e": [2.21, 1.73, 2.04]}, "N": {"largest_shift_A": 0.23, "mean_PBEsol_born_charge_along_a_b_c_e": [-2.49, -1.97, -2.01]}, "O": {"largest_shift_A": 0.39, "mean_PBEsol_born_charge_along_a_b_c_e": [-1.93, -1.95, -1.98]}}, "framework's_bonds": {"ideal": 96, "lost": 6, "new": 0}, "valence_edge": {"over_the_mean_potential_at_the_oxygen_cores_eV": 122.28, "elements'_shares": {"O": 0.49, "N": 0.46, "Mg": 0.05}}, "conduction_edge": {"over_the_mean_potential_at_the_oxygen_cores_eV": 126.96, "elements'_shares": {"O": 0.42, "Mg": 0.35, "B": 0.13, "N": 0.11}}}, "changes": {"from": "rock-salt MgO, stress-free", "1000 over the mean static permittivity": {"r²SCAN+rVV10": -3.6, "PBEsol": -3.2, "LDA": -3.5, "methods_agree_on_the_sign": "yes"}, "the permittivity between fields of ±1 MV/cm along the most polarisable axis": {"r²SCAN+rVV10": 0.93, "PBEsol": 1.0, "LDA": 0.9, "methods_agree_on_the_sign": "yes"}, "the gap, in eV": {"r²SCAN+rVV10": -1.06, "PBEsol": -0.84, "LDA": -0.96, "HSE06": -1.06, "dielectric-dependent hybrid": -1.24, "methods_agree_on_the_sign": "yes"}}, "r²SCAN+rVV10_structure": {"cell_A": [[4.215, 4.22, 4.244], [4.215, 4.165, -4.189], [-4.215, 4.165, -4.189]], "fractional_positions": {"Mg": "0.2591 0.0138 0.7562; 0.0021 0.2398 0.2597; 0.9968 0.0004 0.9937; 0.2457 0.2424 0.0112; 0.0056 0.5068 0.5032; 0.5021 0.2576 0.7419; 0.2377 0.5030 0.2348; 0.2552 0.7622 0.4729; 0.4968 0.9969 0.4972; 0.7377 0.9971 0.2407; 0.7552 0.2177 0.5174; 0.7591 0.4971 0.7729; 0.5056 0.4977 0.0124; 0.7457 0.7655 0.9881", "B": "0.1133 0.7687 0.7252; 0.6133 0.6119 0.3820", "N": "0.0049 0.9704 0.5206; 0.5049 0.5157 0.4754", "O": "0.0017 0.2535 0.7534; 0.9890 0.4889 0.0205; 0.4890 0.0315 0.9779; 0.2297 0.0173 0.2434; 0.9957 0.7519 0.2424; 0.2170 0.5491 0.7391; 0.2387 0.2641 0.4986; 0.4957 0.2467 0.2476; 0.7297 0.0137 0.7470; 0.5017 0.7517 0.7552; 0.2079 0.7527 0.9401; 0.7170 0.5221 0.2661; 0.7387 0.2598 0.0028; 0.7079 0.7322 0.4606"}}, "notes_on_the_results": {"doubts": ["From some starts the learned potential relaxed the rock-salt cell into another structure, which it put about 27 meV per formula unit lower, so that cell is probably only metastable."]}, "run_times": ["a search with the learned potential PET-MAD (32 atoms): 202 s on 16 vCPUs (AMD EPYC).", "a search with the learned potential PET-MAD, 9 runs (32 atoms): 133 to 257 s each on 32 vCPUs (AMD EPYC).", "PBEsol relaxation in VASP, 15 runs (32 atoms): 79 to 134 s each on 32 vCPUs (AMD EPYC, Intel Xeon).", "PBEsol forces on displaced atoms in VASP, 7 runs (32 atoms): 415 to 593 s each on 32 vCPUs (AMD EPYC).", "r²SCAN+rVV10 relaxation in VASP (32 atoms): 395 s on 32 vCPUs (AMD EPYC).", "PBEsol permittivity and Born charges by perturbation theory in VASP, 2 runs (32 atoms): 277 to 356 s each on 32 vCPUs (AMD EPYC).", "r²SCAN+rVV10 forces on displaced atoms in VASP, 3 runs (32 atoms): 472 to 532 s each on 32 vCPUs (AMD EPYC).", "r²SCAN+rVV10 relaxation under constant forces in VASP, 2 runs (32 atoms): 294 to 355 s each on 32 vCPUs (AMD EPYC, Intel Xeon).", "PBEsol relaxation under constant forces in VASP, 2 runs (32 atoms): 58 to 106 s each on 32 vCPUs (AMD EPYC, Intel Xeon).", "LDA relaxation in VASP (32 atoms): 106 s on 32 vCPUs (AMD EPYC).", "LDA forces on displaced atoms in VASP, 4 runs (32 atoms): 65 to 342 s each on 32 vCPUs (AMD EPYC, Intel Xeon).", "LDA permittivity and Born charges by perturbation theory in VASP (32 atoms): 281 s on 32 vCPUs (Intel Xeon).", "LDA relaxation under constant forces in VASP, 2 runs (32 atoms): 76 to 80 s each on 32 vCPUs (AMD EPYC).", "r²SCAN+rVV10 levels on a fine mesh in VASP (32 atoms): 193 s on 32 vCPUs (AMD EPYC).", "PBEsol levels on a fine mesh in VASP, 2 runs (32 atoms): 75 to 154 s each on 32 vCPUs (AMD EPYC, Intel Xeon).", "LDA levels on a fine mesh in VASP (32 atoms): 133 s on 32 vCPUs (AMD EPYC).", "HSE06 single point in VASP (32 atoms): 431 s on 32 vCPUs (AMD EPYC).", "dielectric-dependent hybrid single point in VASP (32 atoms): 473 s on 32 vCPUs (AMD EPYC).", "a relaxation with the learned potential PET-MAD (32 atoms): 49 s on 8 vCPUs (AMD EPYC)."]}